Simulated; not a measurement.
{"molecule": "FeH2(CO)4", "what": "How tetracarbonyldihydridoiron ionises, takes up an electron and breaks into ions, in the gas", "formula": "C4H2FeO4", "ligands": {"CO": "carbonyl"}, "about": "Each species is calculated as one molecule in vacuum, in its lowest form found. Molecules are chosen to fill series, and some have never been made.", "series": ["The ions of Fe(CO)4X2, in the gas", "The ions of FeHₙ(CO)4, in the gas", "The ions of FeH2(CO)ₙ, in the gas", "Ions by the loss of X from Fe(CO)4X2, in the gas", "Ions by the loss of H from FeH2(CO)ₙ, in the gas", "Ions by the loss of CO from Fe(CO)4X2, in the gas", "Ions by the loss of CO from FeHₙ(CO)4, in the gas", "Ions by the loss of CO from FeH2(CO)ₙ, in the gas"], "method": {"program": "PySCF 2.15.1, with density fitting. Our own code converges most of its orbitals, by direct minimisation, moves the atoms, and does some of its sums in a faster order.", "structures": "Relaxed in ωB97X-D3(BJ) and def2-TZVP (def2-SVP on C and H past 12 atoms), with core potentials beyond Kr, and with diffuse s and p functions for an anion. Differences of its forces gave the harmonic vibrations. Hirshfeld's charges and spins rest on spherical, spin-restricted Hartree–Fock atoms in their ground configurations, with fractional fillings.", "search": "A neutral's shapes, conformers and spins were searched with the learned potential OrbMol-v2, and then with DFT. Each ion was relaxed in its likely spins, first in def2-SVP, from the neutral's structure, from forms that the potential proposed and, with up to 8 atoms, from stretched and bent ones. It's the lowest form that any start reached, even if its bonds changed. Other isomers weren't searched for, and may lie lower.", "energies": "Differences of single points on those structures, with all electrons and scalar relativity (X2C), in x2c-TZVPPall with diffuse s, p and d functions (on H, x2c-TZVPall with a diffuse s). Each electronic state is the lowest found in ωB97X-D3(BJ), and the other methods start from it. Open shells are unrestricted, and so is a singlet where that was found to lower it. The main method is ωB97M-V, whose VV10 term is added after convergence, and B2GP-PLYP is a double hybrid. Each species has the spin that is lowest in ωB97M-V, unless all three other functionals put another lower. PBE0, and r²SCAN more so, tend to spread a hole or an extra electron too widely, which makes such ions too stable. An anion counts only if it holds its electron, in ωB97M-V and at its own structure, since the energy of one that doesn't depends on the basis.", "shared_terms": "Every method's value includes the same spin–orbit shift, from two-component X2C with Boettger's screening, in a split-valence basis, with 30% exact and 70% non-collinear Slater exchange, whose spin part is scaled where a transition metal's spin would otherwise change. In tests that scaling itself lowered a state by up to 0.14 eV (2% of an ionisation energy), and which states had it isn't recorded. The shift can also miss much of a degenerate level's lowering, which matters most in small radicals of heavy metals. Adiabatic values and thresholds are for 0 K, with the same unscaled zero-point energies. Vertical ones have none. An affinity is positive where the anion lies below the neutral.", "neutrals_whose_search_was_refined_in_PBE0-D3(BJ)_in_dft": ["CO"]}, "checks_against_measurements": ["On 24 measured vertical ionisation energies of transition metals' compounds (d⁰ and d¹⁰ halides and oxides, metallocenes and two carbonyls), ωB97M-V is off by a mean of 0.22 eV (2.3%), which passes the limit of 5% that was set beforehand, as do its trends. It had no case like this one, so this counts as unchecked.", "On 23 measured adiabatic ionisation energies of transition metals' compounds (small oxides, carbonyls, Cp compounds and three monofluorides), ωB97M-V is off by a mean of 0.22 eV (2.9%), which passes the limit of 5% that was set beforehand, as do its trends. It had no case like this one, so this counts as unchecked.", "On 36 measured adiabatic electron affinities of transition metals' compounds (mostly oxides and carbonyls, with only two halides), ωB97M-V is off by a mean of 0.20 eV (9.8%), which passes the limit of 12% that was set beforehand, as do its trends. It had no case like this one, so this counts as unchecked.", "On 14 measured vertical detachment energies (two thirds of them of metal halides' closed-shell anions), ωB97M-V is off by a mean of 0.13 eV (2.7%), but that is too few to judge. It gave no value for 1 more. Its mean signed error is -2.0%, and its largest is 0.22 eV. Its differences between related molecules are 17% off, and 5 of the 5 that are clearly not zero have the right sign. The other methods' mean errors are PBE0-D3(BJ) 11.1% on 14, r²SCAN-D4 15.0% on 14, B2GP-PLYP-D3(BJ) 5.4% on 14, CCSD(T) 1.2% on 14.", "On 16 measured thresholds of dissociative ionisation (of halomethanes, three hydrides and three carbonyls), ωB97M-V is off by a mean of 0.25 eV (2.1%), which passes the limit of 3% that was set beforehand, as do its trends. It had no case like this one, so this counts as unchecked.", "Vertical affinities and the other thresholds have no check of their own."], "check_of_the_search": "120 of these molecules, of up to 25 atoms, were drawn at random and calculated again from other starts, with twice the search. Of 63 main-group ones, 59 kept their ionisation energies and adiabatic affinity within 0.05 eV (about 0.5% of an ionisation energy), and in 1 a value changed by over 0.2 eV or only one search found the ion. Of 57 with a transition metal, 54 kept their ionisation energies and adiabatic affinity within 0.05 eV (about 0.5% of an ionisation energy), and in none a value changed by over 0.2 eV or only one search found the ion.", "check_in_a_second_code": "Psi4 1.11 repeated ωB97M-V's single points for 56 small molecules drawn at random, from its own first guess and with no search for the electronic state. Of 99 adiabatic ionisation energies and affinities, 88 agree within 0.02 eV (about 0.2% of an ionisation energy, or 1% of an affinity), and 9 differ by over 0.1 eV. In 8 of those Psi4's total energies are the higher, as they would be if it stopped in a higher state. The median difference is 0.3 meV. ", "doubts": ["Some of these results are doubtful; see the notes after them."], "ionisation": {"vertical_ionisation_energy": {"eV": {"ωB97M-V": 9.19, "PBE0-D3(BJ)": 9.28, "r²SCAN-D4": 9.57, "B2GP-PLYP-D3(BJ)": 9.94}, "agreement": "They agree on its sign, and span 0.75 eV (8% of ωB97M-V's).", "of_which_eV": {"spin–orbit": 0.0}}, "adiabatic_ionisation_energy": {"the_ion_is": "rearranged", "eV": {"ωB97M-V": 7.53, "PBE0-D3(BJ)": 7.71, "r²SCAN-D4": 8.77, "B2GP-PLYP-D3(BJ)": 8.98}, "agreement": "They agree on its sign, and span 1.45 eV (19% of ωB97M-V's).", "of_which_eV": {"zero-point": 0.03, "spin–orbit": 0.0}}, "the_ion's_relaxation_from_the_neutral's_structure_in_ωB97M-V_eV": -1.68, "the_orbital_that_is_emptied_in_ωB97M-V": {"percent_on": {"Fe 3d": 84, "O 2p": 9, "C 2p": 6}, "rms_radius_Å": 1.2, "without_that_electron_it_is_a": "doublet"}, "notes": ["FeH2(CO)4⁺ has 2 stretched or broken Fe–H bonds (3.43, 4.04 Å), 1 stretched or broken Fe–C bond (3.11 Å), 1 new Fe–O contact at a bonding distance (2.06 Å) and 2 new C–H contacts at a bonding distance (1.10 Å).", "A spectrum is unlikely to show the adiabatic value, since that form is so unlike the neutral, and a barrier may lie between them.", "In the search's def2-SVP, the lowest form with the neutral's bonds is a doublet 1.7 eV higher, which may not be a minimum."]}, "attachment": {"adiabatic_electron_affinity": {"the_ion_is": "rearranged", "eV": {"ωB97M-V": 0.36, "PBE0-D3(BJ)": 0.74, "r²SCAN-D4": 0.8, "B2GP-PLYP-D3(BJ)": 0.71}, "agreement": "They agree on its sign, and span 0.44 eV (122% of ωB97M-V's).", "of_which_eV": {"zero-point": 0.04, "spin–orbit": 0.0}}, "anion's_vertical_detachment_energy": {"the_ion_is": "rearranged", "eV": {"ωB97M-V": 2.66, "PBE0-D3(BJ)": 2.84, "r²SCAN-D4": 2.81, "B2GP-PLYP-D3(BJ)": 3.54}, "agreement": "They agree on its sign, and span 0.88 eV (33% of ωB97M-V's).", "of_which_eV": {"spin–orbit": 0.0}}, "the_extra_electron's_orbital_in_the_relaxed_anion_in_ωB97M-V": {"percent_on": {"Fe 3d": 54, "C 2p": 19, "O 2p": 8, "C 2s": 8, "beyond the free atoms' filled and partly filled shells": 5}, "rms_radius_Å": 1.6, "without_that_electron_it_is_a": "singlet"}, "notes": ["At the neutral's structure, FeH2(CO)4⁻ isn't bound in these calculations, so no vertical affinity is given.", "FeH2(CO)4⁻ has 1 stretched or broken Fe–H bond (2.56 Å) and 1 new C–H contact at a bonding distance (1.14 Å).", "A spectrum is unlikely to show the adiabatic value, since that form is so unlike the neutral, and a barrier may lie between them.", "In the search's def2-SVP, the lowest form with the neutral's bonds is a doublet 0.7 eV higher, which may not be a minimum."]}, "breaking": {"a_threshold_is": "The least energy that an electron has to bring, for two parts at rest in their lowest forms. An ion can appear later than that, since no barrier or rate of breaking is calculated, and attachment happens only at the molecule's resonances, which aren't calculated either. A negative threshold means that the step gives out energy. To break a bond into neutrals or an ion pair, an electron usually has to excite the molecule first, which can take several eV more than the energy given. Only the breaks that are listed were calculated, and another, such as one within a ligand or the loss of H2 or HX, may need less.", "breaks": [{"parts": [{"species": "FeH(CO)4", "name": "tetracarbonylhydridoiron", "spins": {"FeH(CO)4": "doublet", "FeH(CO)4⁺": "singlet", "FeH(CO)4⁻": "singlet"}, "in_ωB97M-V_eV": {"adiabatic ionisation energy": 7.69, "adiabatic electron affinity": 2.22}}, {"species": "H", "name": "hydrogen atom", "spins": {"H": "doublet", "H⁺": "singlet", "H⁻": "singlet"}, "in_ωB97M-V_eV": {"adiabatic ionisation energy": 13.45, "adiabatic electron affinity": 0.76}}], "thresholds": [{"bond dissociation energy at 0 K": "FeH2(CO)4 → FeH(CO)4 + H", "eV": {"ωB97M-V": 2.76, "PBE0-D3(BJ)": 2.61, "r²SCAN-D4": 2.76, "B2GP-PLYP-D3(BJ)": 2.68}, "agreement": "They agree on its sign, and span 0.15 eV (5% of ωB97M-V's).", "of_which_eV": {"zero-point": -0.27, "spin–orbit": 0.0}}, {"dissociative ionisation": "e⁻ + FeH2(CO)4 → FeH(CO)4⁺ + H + 2 e⁻", "eV": {"ωB97M-V": 10.44, "PBE0-D3(BJ)": 10.71, "r²SCAN-D4": 11.18, "B2GP-PLYP-D3(BJ)": 11.68}, "agreement": "They agree on its sign, and span 1.24 eV (12% of ωB97M-V's).", "of_which_eV": {"zero-point": -0.23, "spin–orbit": 0.0}, "dissociation_energy_of_FeH2(CO)4⁺_into_these_in_ωB97M-V_eV": 2.91}, {"dissociative ionisation": "e⁻ + FeH2(CO)4 → FeH(CO)4 + H⁺ + 2 e⁻", "eV": {"ωB97M-V": 16.21, "PBE0-D3(BJ)": 16.25, "r²SCAN-D4": 16.37, "B2GP-PLYP-D3(BJ)": 16.25}, "agreement": "They agree on its sign, and span 0.16 eV (1% of ωB97M-V's).", "of_which_eV": {"zero-point": -0.27, "spin–orbit": 0.0}, "dissociation_energy_of_FeH2(CO)4⁺_into_these_in_ωB97M-V_eV": 8.68}, {"dissociative attachment": "e⁻ + FeH2(CO)4 → FeH(CO)4⁻ + H", "eV": {"ωB97M-V": 0.54, "PBE0-D3(BJ)": 0.15, "r²SCAN-D4": -0.05, "B2GP-PLYP-D3(BJ)": -1.38}, "agreement": "They disagree on its sign, and span 1.92 eV (356% of ωB97M-V's).", "of_which_eV": {"zero-point": -0.26, "spin–orbit": 0.0}, "dissociation_energy_of_FeH2(CO)4⁻_into_these_in_ωB97M-V_eV": 0.89}, {"dissociative attachment": "e⁻ + FeH2(CO)4 → FeH(CO)4 + H⁻", "eV": {"ωB97M-V": 2.0, "PBE0-D3(BJ)": 2.03, "r²SCAN-D4": 2.08, "B2GP-PLYP-D3(BJ)": 2.17}, "agreement": "They agree on its sign, and span 0.17 eV (8% of ωB97M-V's).", "of_which_eV": {"zero-point": -0.27, "spin–orbit": 0.0}, "dissociation_energy_of_FeH2(CO)4⁻_into_these_in_ωB97M-V_eV": 2.35}, {"ion pair": "e⁻ + FeH2(CO)4 → FeH(CO)4⁺ + H⁻ + e⁻", "eV": {"ωB97M-V": 9.68, "PBE0-D3(BJ)": 10.13, "r²SCAN-D4": 10.5, "B2GP-PLYP-D3(BJ)": 11.17}, "agreement": "They agree on its sign, and span 1.49 eV (15% of ωB97M-V's).", "of_which_eV": {"zero-point": -0.23, "spin–orbit": 0.0}}]}, {"parts": [{"species": "FeH2(CO)3", "name": "tricarbonyldihydridoiron", "spins": {"FeH2(CO)3": "singlet"}, "notes": ["Its ions weren't calculated here."]}, {"species": "CO", "name": "carbon monoxide", "spins": {"CO": "singlet", "CO⁺": "doublet"}, "in_ωB97M-V_eV": {"adiabatic ionisation energy": 14.21}, "notes": ["No form of CO⁻ was found that holds its electron and lies less than 1 eV above CO, in ωB97X-D3(BJ) and without zero-point energy."]}], "thresholds": [{"bond dissociation energy at 0 K": "FeH2(CO)4 → FeH2(CO)3 + CO", "eV": {"ωB97M-V": 1.76, "PBE0-D3(BJ)": 2.0, "r²SCAN-D4": 2.17, "B2GP-PLYP-D3(BJ)": 2.5}, "agreement": "They agree on its sign, and span 0.74 eV (42% of ωB97M-V's).", "of_which_eV": {"zero-point": -0.12, "spin–orbit": 0.0}}, {"dissociative ionisation": "e⁻ + FeH2(CO)4 → FeH2(CO)3 + CO⁺ + 2 e⁻", "eV": {"ωB97M-V": 15.97, "PBE0-D3(BJ)": 15.98, "r²SCAN-D4": 16.0, "B2GP-PLYP-D3(BJ)": 16.52}, "agreement": "They agree on its sign, and span 0.55 eV (3% of ωB97M-V's).", "of_which_eV": {"zero-point": -0.12, "spin–orbit": 0.0}, "dissociation_energy_of_FeH2(CO)4⁺_into_these_in_ωB97M-V_eV": 8.44}]}], "notes": ["Some or all of the channels that give an ion of FeH2(CO)3 are missing here, and they may need much less than those given."]}, "structures": [{"species": "FeH2(CO)4", "spin": "singlet", "spins_relaxed": ["singlet", "triplet", "quintet"], "starts_relaxed": {"by the learned potential": 28, "by DFT": 4}, "in_ωB97X-D3(BJ)": {"parts": [{"part": "Fe", "count": 1, "Hirshfeld_charge_e": -0.08}, {"part": "H", "count": 2, "distances_Å": {"Fe–H": 1.509}, "Hirshfeld_charge_e": -0.03}, {"part": "CO", "count": 2, "distances_Å": {"Fe–C": 1.821}, "Hirshfeld_charge_e": 0.04}, {"part": "CO", "count": 2, "distances_Å": {"Fe–C": 1.794}, "Hirshfeld_charge_e": 0.03}], "angles_degrees": {"C–Fe–C": [99, 100, 152], "C–Fe–H": [80, 88, 172], "H–Fe–H": [84]}, "zero_point_energy_eV": 1.383, "atoms_Å": "Fe 0.000 0.000 0.000; H 0.788 -0.746 -1.048; H 1.016 1.089 -0.242; C -0.777 1.095 1.230; O -1.229 1.808 1.987; C 1.361 -0.607 0.998; O 2.281 -0.966 1.557; C -1.095 -1.451 0.109; O -1.752 -2.374 0.143; C -0.675 0.738 -1.490; O -1.012 1.207 -2.466"}}, {"species": "FeH2(CO)4⁺", "spin": "quartet", "⟨S²⟩_in_ωB97M-V": 3.79, "spins_relaxed": ["doublet", "quartet"], "electronic_energies_of_other_low_spins_over_this_one_eV": {"doublet": {"ωB97M-V": 0.13, "PBE0-D3(BJ)": 0.15, "r²SCAN-D4": -0.39, "B2GP-PLYP-D3(BJ)": -0.33}}, "starts_relaxed": {"by the learned potential": 36, "by DFT": 4}, "in_ωB97X-D3(BJ)": {"parts": [{"part": "Fe", "count": 1, "Hirshfeld_charge_e": 0.22, "Hirshfeld_spin": 2.79}, {"part": "H", "count": 1, "distances_Å": {"Fe–H": 4.044}, "Hirshfeld_charge_e": 0.11, "Hirshfeld_spin": 0.0}, {"part": "H", "count": 1, "distances_Å": {"Fe–H": 3.426}, "Hirshfeld_charge_e": 0.1, "Hirshfeld_spin": 0.0}, {"part": "CO", "count": 2, "distances_Å": {"Fe–C": 2.015}, "Hirshfeld_charge_e": 0.17, "Hirshfeld_spin": 0.05}, {"part": "CO", "count": 1, "distances_Å": {"Fe–C": 2.002}, "Hirshfeld_charge_e": 0.16, "Hirshfeld_spin": 0.05}, {"part": "CO", "count": 1, "distances_Å": {"Fe–C": 3.105}, "Hirshfeld_charge_e": 0.08, "Hirshfeld_spin": 0.05}], "angles_degrees": {"C–Fe–C": [101, 110, 113], "C–Fe–H": [9, 19, 83, 108, 110, 120], "H–Fe–H": [28]}, "zero_point_energy_eV": 1.412, "atoms_Å": "Fe 0.000 0.000 0.000; H 0.310 -0.835 -3.945; H 1.777 -0.972 -2.763; C -0.609 1.911 0.195; O -0.949 2.974 0.298; C 1.766 -0.256 0.907; O 2.756 -0.401 1.414; C -1.370 -1.243 0.797; O -2.134 -1.937 1.233; C 0.715 -0.741 -2.929; O -0.009 -0.386 -2.020"}}, {"species": "FeH2(CO)4⁻", "spin": "doublet", "⟨S²⟩_in_ωB97M-V": 0.77, "starts_relaxed": {"by the learned potential": 20, "by DFT": 4}, "in_ωB97X-D3(BJ)": {"parts": [{"part": "Fe", "count": 1, "Hirshfeld_charge_e": -0.12, "Hirshfeld_spin": 0.88}, {"part": "H", "count": 1, "distances_Å": {"Fe–H": 2.562}, "Hirshfeld_charge_e": 0.0, "Hirshfeld_spin": 0.02}, {"part": "H", "count": 1, "distances_Å": {"Fe–H": 1.553}, "Hirshfeld_charge_e": -0.09, "Hirshfeld_spin": 0.0}, {"part": "CO", "count": 1, "distances_Å": {"Fe–C": 1.802}, "Hirshfeld_charge_e": -0.11, "Hirshfeld_spin": 0.0}, {"part": "CO", "count": 1, "distances_Å": {"Fe–C": 1.939}, "Hirshfeld_charge_e": -0.37, "Hirshfeld_spin": 0.01}, {"part": "CO", "count": 2, "distances_Å": {"Fe–C": 1.779}, "Hirshfeld_charge_e": -0.15, "Hirshfeld_spin": 0.04}], "angles_degrees": {"C–Fe–C": [92, 98, 100, 101, 102, 154], "C–Fe–H": [25, 77, 85, 90, 94, 122, 132, 163], "H–Fe–H": [75]}, "zero_point_energy_eV": 1.339, "atoms_Å": "Fe 0.000 0.000 0.000; H 2.108 -1.456 -0.050; H 1.161 0.979 -0.326; C -0.510 0.906 1.471; O -0.751 1.489 2.431; C 1.553 -0.878 0.758; O 2.050 -0.927 1.870; C -0.993 -1.464 0.183; O -1.640 -2.407 0.336; C -0.878 0.889 -1.273; O -1.404 1.497 -2.099"}}], "notes_on_the_results": {"doubts": ["ωB97M-V lies 0.45 eV outside the other functionals' range for e⁻ + FeH2(CO)4 → FeH(CO)4⁺ + H⁻ + e⁻ (and over 0.3 eV for the adiabatic electron affinity and 1 more threshold), so the main value is unsure. In smaller compounds of transition metals where it did so, CCSD(T) usually lay towards the others.", "The double hybrid lies 1.33 eV outside the other functionals' range for e⁻ + FeH2(CO)4 → FeH(CO)4⁻ + H (and over 0.6 eV for the anion's vertical detachment energy and 1 more threshold). Either side may be wrong, as where one determinant describes a species badly.", "The methods disagree on the spin of FeH2(CO)4⁺: the doublet is lower in r²SCAN-D4 and B2GP-PLYP-D3(BJ), by up to 0.39 eV. The relaxed FeH2(CO)4⁺ is taken as the quartet in every method.", "In the reference determinant of B2GP-PLYP-D3(BJ), FeH2(CO)4⁻ is a mixture of spins (⟨S²⟩ is 0.95, against 0.75 for a pure doublet), which makes B2GP-PLYP-D3(BJ) less sure."]}, "run_times": ["search over shapes, conformers and spins, with the learned potential OrbMol-v2, 3 runs (9 to 11 atoms): 24 to 43 s each on 4 vCPUs (AMD EPYC, Intel Xeon).", "ωB97X-D3(BJ) relaxations of a neutral species, with its vibrations, and its single points in four functionals and with spin–orbit coupling, and its ions at that structure, its Hartree–Fock orbitals and its dipole in small fields, in PySCF, 2 runs (10 to 11 atoms): 1,722 to 2,187 s each on 8 vCPUs (AMD EPYC).", "search over the ions' shapes, conformers and spins, with the learned potential OrbMol-v2, 2 runs (10 to 11 atoms): 68 to 119 s each on 4 vCPUs (AMD EPYC).", "ωB97X-D3(BJ) relaxations of a cation, with its vibrations, and its single points in four functionals and with spin–orbit coupling, in PySCF, 2 runs (10 to 11 atoms): 2,098 to 2,247 s each on 8 vCPUs (AMD EPYC).", "ωB97X-D3(BJ) relaxations of an anion, with its vibrations, and its single points in four functionals and with spin–orbit coupling, in PySCF, 2 runs (10 to 11 atoms): 2,544 to 3,008 s each on 8 vCPUs (AMD EPYC).", "ωB97X-D3(BJ) relaxations of a neutral species, with its vibrations, and its single points in four functionals and with spin–orbit coupling, and its ions at that structure, its Hartree–Fock orbitals and its dipole in small fields, in PySCF, 2 runs (1 to 2 atoms): 6 to 21 s each on 4 vCPUs (AMD EPYC).", "ωB97X-D3(BJ) relaxations of a cation, with its vibrations, and its single points in four functionals and with spin–orbit coupling, in PySCF, 2 runs (1 to 2 atoms): 4 to 26 s each on 4 vCPUs (AMD EPYC).", "ωB97X-D3(BJ) relaxations of an anion, with its vibrations, and its single points in four functionals and with spin–orbit coupling, in PySCF (1 atoms): 4 s on 4 vCPUs (AMD EPYC).", "ωB97X-D3(BJ) relaxations of a neutral species, with its vibrations, and its single points in four functionals and with spin–orbit coupling, in PySCF (9 atoms): 1,251 s on 8 vCPUs (AMD EPYC).", "ωB97X-D3(BJ) relaxations of an anion, in PySCF (2 atoms): 14 s on 4 vCPUs (AMD EPYC)."]}